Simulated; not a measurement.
{"formula": "LaSb3Te6", "space_group": "P2_1/m", "property": "point defect", "of": {"defect": "interstitial Sb"}, "method": {"name": "HSE06 supercell at one k-point, with the atoms held where r²SCAN+rVV10 left them after a search in PBEsol, and corrected for its size", "program": "VASP 6.6.1, with our DFT code for the band gap and the permittivities, and pydefect 0.10.1 for the correction"}, "notes": ["Charges from +3 to +1 were calculated, in a supercell of 60 atoms whose images lie 12.9 Å apart. There, at one mean-value k-point, away from Γ, VASP relaxed 14 defect structures with PBEsol, and then, with r²SCAN+rVV10, the best at each charge that the defect held. A relaxation stops, often at its first step in the second functional, once it is predicted to gain under 4 meV more in the first or 8 meV in the second, and that gain is counted. One that runs out of steps may have up to 50 meV left. The size correction (after Kumagai and Oba) uses a static permittivity of 23 to 55 by axis.", "Only its likeliest places were calculated, so a lower one may have been missed. Only the nearest neighbours are listed, so longer bonds may be left out.", "The remaining notes are on the crystal's structure and ground state.", "Without spin–orbit coupling, a narrow gap in r²SCAN+rVV10 of a compound of Sb, Te, Hg or Tl can be too wide as well as too narrow.", "With spin–orbit coupling a gap in r²SCAN+rVV10 is usually too narrow, so it needn't be nearer the real one than the gap without."], "caution": "Some of these results are doubtful; see the notes after them.", "structure": {"cell": {"a": 13.04, "b": 4.298, "c": 13.028, "beta": 109.71}, "sites": [["La", "2e", 0.1941, 0.25, 0.0425], ["Sb", "2e", 0.3466, 0.25, 0.4537], ["Sb", "2e", 0.6073, 0.25, 0.1432], ["Sb", "2e", 0.9508, 0.25, 0.6917], ["Te", "2e", 0.1286, 0.25, 0.476], ["Te", "2e", 0.2346, 0.25, 0.798], ["Te", "2e", 0.5659, 0.25, 0.3867], ["Te", "2e", 0.6013, 0.25, 0.9208], ["Te", "2e", 0.756, 0.25, 0.7456], ["Te", "2e", 0.9743, 0.25, 0.1141]], "relaxed_in": "r²SCAN+rVV10", "starting_structure": "a guess, made by putting other elements into a known structure and scaling its cell"}, "values": {"host_band_gap_eV": 0.83, "stable_charges": null, "transition_levels": [{"charges": "+3/+1", "above_valence_band_eV": 0.38, "below_conduction_band_eV": 0.46}, {"charges": "+1/0", "above_valence_band_eV": null, "below_conduction_band_eV": null}]}, "ground_state": {"method": "r²SCAN+rVV10", "program": "our DFT code", "energy_above_hull_meV_per_atom": 33, "magnetic_order": "none"}, "notes_on_the_results": {"notes": ["VASP then ran HSE06 on four of the defect's structures and on the perfect cell, with the atoms held. Those are the states that were stable in r²SCAN or might become so, and the hybrid hasn't tested any other charge. The valence-band top is the perfect cell's highest level, moved by r²SCAN's step from its k-point to the true top, and the gap of 0.8 eV is HSE06's by our DFT code. These values leave out spin–orbit coupling, which narrows the ground state's gap by 0.18 eV.", "The study in r²SCAN has these doubts. No charge more negative than +1 was calculated. The defect may rearrange again to take more carriers, so which of those are stable isn't known. The hybrid ran only on its structures, so a level beside a charge of 0 isn't settled here either.", "As the Fermi level rises through the gap, the defect's charge seems to go from +3 to +1, then 0. (+3/+1) lies 0.38 eV above the valence-band top and 0.46 eV below the conduction-band bottom. It takes more than one electron at once, but there the charge +2 lies 0.04 eV higher, so near that a negative U isn't shown. (+1/0) is shallow: no supercell had that charge, and a hydrogen-like model with a calculated band mass of 0.39 free-electron masses binds it by under 0.01 eV. No negative state was found to be stable in the gap.", "Counting from the valence-band top, the study from r²SCAN+rVV10's energies, in the same gap, has (+3/+1) at 0.32 eV; (+1/0) shallow, under 0.01 eV from the conduction-band bottom by a hydrogen-like model. Not all of that study's levels are settled.", "At a charge of +3, it has 5 Te at 2.90 to 3.14 Å. At a charge of +1, it has 5 Te at 2.97 to 3.57 Å and 1 Sb at 3.55 Å.", "No run was made at a charge of 0, so a deeper state there isn't ruled out. No run was made at a negative charge, since the search stops where PBEsol shows no level of the defect's own for more electrons, so such a state isn't ruled out. The search stops at a charge of +3, though the defect has more electrons to lose. So a level may be missing where the Fermi level is low.", "The remaining notes are on the crystal's structure and ground state.", "The ground state's band edges weren't searched for again with spin–orbit coupling, so its gap with that may be too wide."], "on_the_method": {"known_error": "This sort of defect wasn't checked systematically, but donors' levels deeper than 0.1 eV were 0.3 eV from measured ones on average, and anion vacancies' 0.5 eV."}}, "run_times": {"this_property": ["Our DFT code, r²SCAN single point (20 atoms, 18 k-points): 24 s on 4 vCPUs (AMD EPYC).", "Our DFT code, r²SCAN single point (20 atoms, 56 k-points): 14 s on 16 vCPUs (AMD EPYC).", "Our DFT code, r²SCAN single point with band energies, 5 runs (20 atoms): from 13 s (36 k-points, bands at 4 k-points) to 44 s (40 k-points, bands at 86 k-points) on 16 vCPUs, summing to 2.1 min.", "Our DFT code, HSE06 single point with band energies (20 atoms, 18 k-points, bands at 3 k-points): 3.8 min on 32 vCPUs (Intel Xeon).", "Our DFT code, r²SCAN DFPT Γ-point phonons, permittivity and Born charges with their ground state (20 atoms, 56 k-points, 312-point k-mesh for the density and further k-points of its own for the field's response): 5.5 min on 32 vCPUs (AMD EPYC).", "pydefect, finite-size charge corrections, 27 runs: 2 to 5 s each on 4 vCPUs (AMD EPYC), summing to 72 s.", "Its runs, timed or not, include those on the perfect crystal, and the semilocal search for the defect's structures."]}}